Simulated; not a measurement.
{"film": "amorphous In–Ga–Zn oxide (In:Ga:Zn = 4:1:1)", "defect": "one or two trapped holes", "series": "Trapped holes in amorphous In–Ga–Zn oxide (In:Ga:Zn = 4:1:1), from site to site", "method": "Plane-wave PAW DFT in our DFT code, at the one k-point (¼, ¼, ¼) and at the film's own fixed lattice. r²SCAN found the structures, with the middle of a smooth cutoff at 330 eV in the searches and then at 540 eV. HSE06, DD-PBE0 and HISS are single points at those structures, at 510 eV. DD-PBE0 has 1/ε∞ = 0.257 of exact exchange, by the film's calculated ε∞, and HISS is a double range-separated hybrid. An even number of electrons was relaxed without spin, and then tested for a lower magnetic state in r²SCAN, but not in the hybrids. \"HSE06, relaxed\" is no single point, but has each structure converged again in HSE06. At each charge DFT relaxed starting structures about the site. Where a first round of those gave a form of the wanted sort, with an even number of electrons, a learned potential proposed more. The lowest form of that sort was taken, which needn't be the lowest in the cell. Where hops were searched, it then settled, step by step, into any lower minimum that it reaches with its charge kept, either over less than 0.2 eV or, if that minimum is no hop away, by a way no higher than its lowest hop. The film wasn't annealed about it. No atom comes or goes, and charge 0 is the perfect film. At +2 two O are bonded, as a peroxide. The first starts lay within about 3.5 Å of the chosen O, and were followed wherever they relaxed to. At +1 one hole is trapped, within 4.2 Å of the chosen O, and may lie on other atoms. A single hole counts as trapped if two atoms have at least 0.45 of its spin in r²SCAN, by Hirshfeld's moments. r²SCAN tends to spread a hole, and to distort the film too little about it. It may find none where a hybrid would, and the hybrids' single points may bind one too weakly. That, or a missed form, would make the correlation energy U too low. So a hole was also relaxed in HSE06 directly, with the metals pushed back from one O near the defect, and the spin set there. It began from r²SCAN's lowest minimum, or from the form with no hole, and r²SCAN's starts may include its result. In \"HSE06, relaxed\", levels and comparisons between sites take the lower of the two forms, unless that hole went over 4.2 Å away. Where it's over 0.1 eV the lower, those comparisons leave out the other methods' values that involve this charge, as a film's means always do. They leave out those values in every method where HSE06's hole didn't stay at the defect, and r²SCAN's lies over 0.2 eV above one that spread or went elsewhere. A formation energy has the Fermi level at the same method's conduction edge and has Kumagai and Oba's correction for a charge's images. A level (q/q′) is the Fermi level at which those charges' lowest forms tie. Unless they say otherwise, levels are counted from the same method's conduction edge in the perfect cell, with its atoms at rest, so a positive one is in the band. The valence edge is that cell's highest filled level, and a level under it means that the holes would rather be in the band. Two charges' forms may lie at different places, and what is calculated from both then includes the energy of that move. The edges are from a 2×2×2 mesh through Γ. Electrons that spread over more than a quarter of the atoms are the band's, and give no value. Atoms' charges and spins, lengths and harmonic wavenumbers are r²SCAN's, the last with all but the defect's own atoms held. A free energy adds the ideal gases, those atoms' modes and an O₂'s spin states, less the chosen O's three modes for each O of the film that those atoms include or replace, and no other change in the film's vibrations or edges. To see whether the glass itself had relaxed, each of r²SCAN's forms was undone and relaxed, which can miss a gain. A form one hop away wasn't, and may include one. It's the end of a hop that was recorded, and others may end lower. In, Ga and Zn count as bonded to O, F or N within 2.65, 2.35 and 2.5 Å, and to Cl within 0.35 more. Two anions are bonded within 2.1 Å, or 2.3 with Cl. A metal's count of O leaves out an added O₂. Its bond to O is broken or made if it passes that length by 0.15 Å on both sides. Coordinates are in Å from the middle of the defect's anions, or from the O that has most of a lone hole, as are a form's distances to the chosen site and to other forms. The film's change leaves out any atom that is added or taken out, with its bonds.", "film's_making": "The film is modelled by 7 cubic, periodic and stoichiometric cells of 174 atoms, with no surface and no hydrogen of their own. A learned potential cooled each from a melt, at 10 K/ps from 1,900 to 700 K, at no pressure. 1 more of this film's cells was dropped for beginning to crystallise. r²SCAN relaxed the cells to zero pressure, though a cube keeps a shear stress of about 1 GPa, and aged them: it put a vacancy (neutral, and +2) or a proton at each O, or a hydride beside each metal atom, relaxed, undid that and relaxed again, and kept any form that was over 0.04 eV lower with no O–O or metal–metal bond. A wider search can still find lower ones. A sputtered or ALD film isn't made so, and its structure may differ.", "known_errors": "At 30 sites of ten such defects in three compositions, r²SCAN's search was repeated with up to twice the starts and other random shakes. Of their 55 forms, 51 kept their energy within 0.05 eV. The other four differed by 0.3 to 0.5 eV (20 to 35% of r²SCAN's mean gap), two each way, so a search can miss a lower form. In cells four times as large, relaxed again in r²SCAN at the lower cutoff and with no new search, 55 formation energies moved by 0.13 eV, and 39 levels by 0.12 (root mean squares; both about 9% of that gap). Those of charged added O, of two holes and of two trapped electrons moved by up to 0.5. One lone hole spread further there. At the same structures, 16 r²SCAN levels differed in VASP by 0.04 eV, and 47 formation energies by 0.08 (root mean squares; 3 and 6% of that gap). From each method's conduction edge, 27 two-electron levels of added O, and of N, F or Cl in an O's place, lay on average 0.60 eV higher in r²SCAN than in the RPA with G₀W₀'s edge, and 0.42 higher in HSE06 (20 and 14% of G₀W₀'s gap). DD-PBE0's and HISS's differed from the RPA's by 2 and 4% of it (root mean squares).", "lab_check": "No energy or level of this defect in an amorphous film was compared with a measurement, so those and their trends with composition are unchecked. We found no sound measured energy of a peroxide of In, Ga or Zn. In crystals, the enthalpies of making Li₂O₂, SrO₂ and BaO₂ from their metals' oxides and O₂ were compared with measured ones, at 298 K and with r²SCAN's harmonic modes. HSE06's were too high by 0.29 eV for each added O (a root mean square; 49% of their size), which misses our bar of 0.2 eV, DD-PBE0's by 49%, HISS's by 41% and r²SCAN's by 27%. HSE06's changes between metals were off by 17% of the measured changes, within our bar of 50%. In crystalline β-Ga₂O₃ a spin resonance is put down to a hole that traps itself on one O, though that is disputed. r²SCAN's search found none there, which is a miss. HSE06's direct relaxation was added after that, and so doesn't count, but traps one, with its level 0.14 eV (3% of the gap) over the valence edge. HSE06's gap of amorphous InGaZnO₄ is 21% under measured ones, and DD-PBE0's and HISS's are 8 to 9% over.", "cell": {"atoms": "In48 Ga12 Zn12 O102", "side_Å": 13.05, "film's_density_g/cm³": 6.37}, "site": "cell 4, site 114, an O that was chosen for having the largest share of its cell's highest filled level in r²SCAN", "that_O_in_the_perfect_film": {"its_metals_(and_how_many_O_each_has)": "In at 2.05 Å (6 O), In at 2.11 Å (6 O), In at 2.15 Å (6 O)", "Bader_charge_e": -1.28, "electron's_potential_energy_over_the_mean_at_O_eV": 0.89, "atoms_within_3.5_Å_of_it_xyz": "O 0.00 0.00 0.00; In -0.98 1.25 1.29; In 1.62 1.16 -0.71; In 0.40 -1.87 -0.99; O -2.82 -0.08 0.05; O 1.77 -0.59 -2.14; O 2.76 0.08 0.68; O -0.96 -1.27 -2.52; O 0.81 2.91 0.29; O 0.56 1.56 2.71; O -0.82 -3.09 0.14; O 0.78 2.00 -2.48; In 0.32 0.13 -3.47"}, "cell's_gap_eV": {"r²SCAN": 1.27, "HSE06": 2.29, "DD-PBE0": 3.04, "HISS": 3.21, "HSE06, relaxed": 2.35}, "calculated_static_permittivity_in_the_correction": 14.0, "charges": [{"charge": "+2", "starting_structures": "46, of which 2 shared their charge with a band, or had no bond to hold it", "it_is": "a peroxide ion", "bonds": ["O–O at 1.489 Å"], "its_anions": [{"atom": "O", "its_metals_(and_how_many_O_each_has)": "In at 2.16 Å (6 O)", "Bader_charge_e": -0.64}, {"atom": "O", "its_metals_(and_how_many_O_each_has)": "Ga at 1.96 Å (4 O), In at 2.20 Å (5 O), In at 2.52 Å (6 O)", "Bader_charge_e": -0.77}], "from_the_chosen_site_Å": 1.69, "film's_change": {"furthest_move": "O by 0.99 Å", "move_over_0.5_Å": "1 O and 1 In", "bonds_broken": "2 In–O", "bonds_made": "1 In–O"}, "atoms_within_3.5_Å_xyz": "O 0.73 0.13 0.07; O -0.73 -0.13 -0.07; Ga -1.57 -0.55 1.65; In 0.73 1.78 1.48; In -1.19 -1.08 -2.00; O -0.50 0.39 2.83; O -0.87 2.75 0.39; In -2.50 1.60 -0.55; O 0.74 -1.30 -2.65; O 0.86 -3.08 -0.05; O -1.94 0.86 -2.51; O -1.61 -2.34 1.67; O -3.05 0.46 1.23; In 2.14 -2.17 -1.35", "its_own_atoms'_wavenumbers_cm⁻¹": [853, 519, 404, 306, 227, 163], "formation_energy_eV": {"r²SCAN": 2.37, "HSE06": 2.64, "DD-PBE0": 3.31, "HISS": 3.62, "HSE06, relaxed": 2.7}, "of_which_the_images'_correction_in_r²SCAN_eV": 0.38}, {"charge": "+1", "starting_structures": "11", "atoms_with_at_least_0.1_of_the_hole's_spin": [{"atom": "O", "its_metals_(and_how_many_O_each_has)": "In at 2.21 Å (6 O), In at 2.27 Å (6 O), In at 2.46 Å (6 O)", "Bader_charge_e": -0.79, "spin": 0.8}], "from_the_chosen_site_Å": 0.24, "film's_change": {"furthest_move": "In by 0.36 Å"}, "atoms_within_3.5_Å_xyz": "O 0.00 0.00 0.00; In -0.92 1.57 1.25; In 1.68 1.20 -0.94; In 0.47 -2.01 -1.34; O -2.65 -0.03 -0.23; O 2.65 0.03 0.49; O 1.76 -0.56 -2.29; O 0.81 2.89 0.11; O 0.73 1.57 2.49; O -0.91 -1.23 -2.71; O -0.79 -3.07 -0.12; O -2.18 0.37 2.64; O 0.81 2.01 -2.69", "formation_energy_eV": {"r²SCAN": 1.14, "HSE06": 1.42, "DD-PBE0": 1.75, "HISS": 1.84, "HSE06, relaxed": 1.44}, "of_which_the_images'_correction_in_r²SCAN_eV": 0.1, "the_hole_as_it_relaxed_in_HSE06_directly,_with_that_method's_lengths_and_spins": {"atoms_with_at_least_0.1_of_the_hole's_spin": [{"atom": "O", "its_metals_(and_how_many_O_each_has)": "In at 2.21 Å (6 O), In at 2.26 Å (6 O), In at 2.63 Å (6 O)", "spin": 0.89}], "from_the_chosen_site_Å": 0.3, "from_the_other_charges'_forms_Å": {"+2": 1.6}, "film's_change": {"furthest_move": "In by 0.47 Å", "bonds_made": "1 In–O"}, "formation_energy_eV": {"HSE06, relaxed": 1.44}}}], "between_the_charges'_forms_in_r²SCAN_Å": {"+2 and +1": 1.6}, "levels_from_the_conduction_edge_eV": {"(+2/0)": {"r²SCAN": -1.19, "HSE06": -1.32, "DD-PBE0": -1.66, "HISS": -1.81, "HSE06, relaxed": -1.35}, "(+2/+1)": {"r²SCAN": -1.24, "HSE06": -1.22, "DD-PBE0": -1.56, "HISS": -1.77, "HSE06, relaxed": -1.27}, "(+1/0)": {"r²SCAN": -1.14, "HSE06": -1.42, "DD-PBE0": -1.75, "HISS": -1.84, "HSE06, relaxed": -1.44}}, "those_levels_over_the_valence_edge_eV": {"(+2/0)": {"r²SCAN": 0.09, "HSE06": 0.97, "DD-PBE0": 1.39, "HISS": 1.4, "HSE06, relaxed": 1.0}, "(+2/+1)": {"r²SCAN": 0.04, "HSE06": 1.07, "DD-PBE0": 1.48, "HISS": 1.44, "HSE06, relaxed": 1.08}, "(+1/0)": {"r²SCAN": 0.14, "HSE06": 0.86, "DD-PBE0": 1.3, "HISS": 1.37, "HSE06, relaxed": 0.91}}, "correlation_energy_U,_the_second_electron's_level_less_the_first's_eV": {"r²SCAN": 0.1, "HSE06": -0.2, "DD-PBE0": -0.18, "HISS": -0.07, "HSE06, relaxed": -0.17}, "note_on_the_runs": "A run of rough relaxations has up to four, with the time of all and the steps of the longest.", "run_times": ["rough r²SCAN relaxations of a search, in our DFT code, 25 runs (174 atoms): 110 to 1,112 s each on 4 vCPUs (AMD EPYC, Intel Xeon).", "relaxations with a learned potential, and not DFT (174 atoms): 4 s on one shared H100.", "r²SCAN relaxation and single point, in our DFT code, 2 runs (174 atoms): 387 to 709 s each on 8 vCPUs (AMD EPYC, Intel Xeon).", "single points in HSE06, DD-PBE0, HISS, with the search for lower states, in our DFT code, 2 runs (174 atoms): 42 to 123 s each on one H100.", "HSE06 relaxation and single point, in our DFT code, 3 runs (174 atoms): 28 to 64 s each on one H100.", "r²SCAN force constants by finite differences, in our DFT code, 2 runs (174 atoms): 429 to 842 s each on 8 vCPUs (AMD EPYC, Intel Xeon).", "r²SCAN relaxation and single point, in our DFT code (174 atoms): 15 s on one H200.", "rough r²SCAN relaxations of a search, in our DFT code (174 atoms): 46 s on 8 vCPUs (AMD EPYC).", "single points in HSE06, DD-PBE0, HISS, with the search for lower states, in our DFT code (174 atoms): 40 s on one H200.", "HSE06 relaxation and single point, in our DFT code (174 atoms): 21 s on one H200.", "single points in r²SCAN, HSE06, DD-PBE0, HISS, with the search for lower states, in our DFT code (174 atoms): 136 s on one H200.", "single points in HSE06, with the search for lower states, in our DFT code (174 atoms): 38 s on one H200."]}